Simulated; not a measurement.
{"reaction": "BiH2Ph → BiH + C6H6", "what": "Reductive elimination of H–Ph from dihydrido(phenyl)bismuth, in the gas", "ligands": {"Ph": "phenyl"}, "about": "Each species is calculated as one uncharged molecule in vacuum, in its lowest form found, whatever its form in a real solid, liquid or vapour. Molecules are chosen to fill series, and some have never been made.", "series": ["Reductive elimination of H–Ph from MH2Ph, in the gas", "Reductive elimination of H–X from BiH2X, in the gas"], "method": {"program": "The DFT code, in Gaussian basis sets, with all electrons and scalar relativity (X2C).", "structures": "Shapes, conformers and spins were searched with the learned potential OrbMol-v2. The lowest few of each spin were then relaxed in PBE0-D3(BJ), which also gave the harmonic vibrations. That used x2c-TZVPPall on C and H, and the energies' basis on other atoms.", "energies": "Single points on those structures, each with a search for lower electronic states, in x2c-TZVPPall (quadruple zeta from K on) with added diffuse functions, and with no counterpoise correction. Open shells are unrestricted, and so is a singlet where that lowers it. Each species has the spin that is lowest in ωB97M-V, which is the main method. ωB97M(2) is a double hybrid.", "CCSD(T)": "On restricted Hartree–Fock orbitals, in x2c-TZVPPall, plus MP2's change on going to x2c-QZVPPall with added diffuse functions. Hf to Hg instead have cc-pwCVTZ-PP and cc-pwCVQZ-PP, with core potentials. The valence is correlated, with any shells just under it, and the rest is frozen. It isn't extrapolated to a complete basis.", "thermal_terms": "An ideal gas at 1 bar, of rigid rotors with PBE0-D3(BJ)'s unscaled harmonic vibrations. The entropy of modes under about 100 cm⁻¹ is damped by Grimme's formula. Only one conformer counts, so entropies and free energies of floppy molecules are rough. All the methods share these terms, and the spin–orbit shift.", "charges_and_bond_orders": "Intrinsic charges and spin populations come from the DFT code's own form of intrinsic atomic orbitals, and bond orders are Wiberg–Mayer indices in similar orbitals.", "spin_orbit_coupling": "Its shift is that of self-consistent two-component PBE0, in a triple-zeta basis with spin–orbit core potentials on heavy atoms. A light degenerate radical has its first-order lowering instead, and a free F, Cl or Br atom has its hydride's shift plus that lowering (an atom's from the DFT code's built-in PBE atom)."}, "check_against_measurements": "This reaction counts as unchecked, as the check had too few cases like it. On 16 measured enthalpies of reductive elimination (of H2, CH4, SiH4 or a halogen, mostly from groups 13 and 14), ωB97M-V is off by a mean of 11 kJ/mol (3.7%), and passes the marks that were set beforehand.", "check_of_the_search": "Of 139 random reactions that were searched again, with 2.5 times the effort and other random starts, 0 of 263 species and 2 of 32 saddles came out over 4 kJ/mol lower. The largest fall in a barrier was 41 kJ/mol (13%). The reaction enthalpies moved by a mean of 0.1 kJ/mol (0.04%). That leaves out 1 whose repeat hadn't ended.", "doubts": ["BiH has a degenerate ground state, whose spin–orbit lowering (about 30 kJ/mol to first order) is treated only roughly, and may be missed in part or wholly. Every method shares that error."], "products_less_reactants": {"enthalpy_at_298_K_kJ_per_mol": {"ωB97M-V": -28.2, "PBE0-D3(BJ)": -21.0, "r²SCAN-D4": -28.0, "ωB97M(2)": -21.4, "CCSD(T)": -22.4}, "agreement": "The 5 values agree on its sign. They span 7 kJ/mol, or 26% of ωB97M-V's.", "its_parts_kJ_per_mol": {"ωB97M-V electronic energy": 8.8, "spin–orbit shift": -43.9, "PBE0-D3(BJ) zero-point energy": 5.9, "heating to 298 K": 0.9}, "PBE0-D3(BJ)_entropy_at_298_K_J_per_mol_K": 106, "ωB97M-V_Gibbs_energy_at_1_bar_kJ_per_mol": {"298 K": -60, "500 K": -82, "700 K": -103}, "D3(BJ)_dispersion's_part_of_PBE0's_value_kJ_per_mol": 11.3}, "barrier": {"path": "One step, in the reactant's spin, in which a hydrogen moves from the centre to the ligand, which leaves. No other mechanism was searched, and one may be faster. No saddle in the product's spin was searched, nor the crossing to it, so the real rate may be higher or lower by powers of ten.", "search": "It's the lowest found in 16 tries with the learned potential OrbMol-v2, refined in PBE0-D3(BJ). Only the potential's own saddle, which lies close by, was followed downhill to both sides.", "check_against_measurements": "This reaction counts as unchecked, as the check had too few cases like it. A check on 9 measured activation energies (of β-hydride elimination from alkyls of B, Al and Ga, and of the decay of SiH4, Si2H6 and GeH4) missed its marks, as only 5 gave a saddle in PBE0. With ωB97M-V added for such saddles, 9 of the same cases give one, and ωB97M-V is off by a mean of 10 kJ/mol (6.3%), and most on Si2H6, whose saddle lies under its products. Its changes between like molecules are 83% off, and too few are clear for a verdict.", "notes": ["The saddle is a singlet, and leads to products of that spin or to their complex. Reaching the triplet product needs a change of spin, and a saddle in that spin may lie lower."], "from_the_separate_reactants_to_the_saddle_without_tunnelling": {"enthalpy_at_298_K_kJ_per_mol": {"ωB97M-V": 125.1, "PBE0-D3(BJ)": 110.9, "r²SCAN-D4": 105.2, "ωB97M(2)": 121.8, "CCSD(T)": 118.0}, "agreement": "The 5 values agree on its sign. They span 20 kJ/mol, or 16% of ωB97M-V's.", "its_parts_kJ_per_mol": {"ωB97M-V electronic energy": 138.4, "spin–orbit shift": -8.4, "PBE0-D3(BJ) zero-point energy": -3.7, "heating to 298 K": -1.3}, "PBE0-D3(BJ)_entropy_at_298_K_J_per_mol_K": -9, "ωB97M-V_Gibbs_energy_at_1_bar_kJ_per_mol": {"298 K": 128, "500 K": 129, "700 K": 130}, "D3(BJ)_dispersion's_part_of_PBE0's_value_kJ_per_mol": -0.3}, "saddle_in_PBE0-D3(BJ)": {"imaginary_wavenumber_cm⁻¹": 987, "breaking": [{"bond": "Bi–H", "length_Å": 1.867, "order": 0.63}, {"bond": "Bi–C", "length_Å": 2.351, "order": 0.77}], "forming": [{"bond": "C–H", "length_Å": 1.489, "order": 0.35}], "moving_hydrogen's_intrinsic_charge_e": 0.1, "centre's_intrinsic_charge_e": 0.18, "atoms_Å": "Bi 0.000 0.000 0.000; H -0.171 1.008 1.467; H 1.797 -0.202 0.464; C 1.955 -2.546 0.541; C 2.632 -3.522 1.251; C 2.804 -3.402 2.624; C 2.296 -2.289 3.281; C 1.613 -1.308 2.582; C 1.418 -1.438 1.204; H 1.844 -2.647 -0.533; H 3.031 -4.383 0.727; H 3.338 -4.165 3.176; H 2.431 -2.182 4.351; H 1.226 -0.442 3.104"}}, "rates": {"method": "Transition-state theory for this one path, with no tunnelling or recrossing. It's capped where the step or its reverse would outrun the collisions of hard spheres 5 Å across. No saddle in the product's spin was searched, nor the crossing to it, so the real rate may be higher or lower by powers of ten. It's the forward rate alone, in the high-pressure limit, so a small molecule at a reactor's pressure can be far slower, and a surface far faster. The rates aren't checked against measurements, and an error of 10 kJ/mol changes one 8-fold at 300 °C. The methods share their entropies, whose error can be tenfold too, and isn't in the spread.", "200 °C": {"log10_of_the_rate_per_s": {"ωB97M-V": -1.2, "PBE0-D3(BJ)": 0.4, "r²SCAN-D4": 1.0, "ωB97M(2)": -0.8, "CCSD(T)": -0.4}, "spread_across_methods_in_powers_of_ten": 2.2, "in_ωB97M-V": {"set_by": "the saddle", "ΔH_kJ_per_mol": 124, "log10_of_the_prefactor_of_exp(−ΔH/RT)_per_s": 12.5}}, "300 °C": {"log10_of_the_rate_per_s": {"ωB97M-V": 1.3, "PBE0-D3(BJ)": 2.6, "r²SCAN-D4": 3.1, "ωB97M(2)": 1.6, "CCSD(T)": 1.9}, "spread_across_methods_in_powers_of_ten": 1.8, "in_ωB97M-V": {"set_by": "the saddle", "ΔH_kJ_per_mol": 123, "log10_of_the_prefactor_of_exp(−ΔH/RT)_per_s": 12.6}}, "400 °C": {"log10_of_the_rate_per_s": {"ωB97M-V": 3.1, "PBE0-D3(BJ)": 4.2, "r²SCAN-D4": 4.6, "ωB97M(2)": 3.3, "CCSD(T)": 3.6}, "spread_across_methods_in_powers_of_ten": 1.5, "in_ωB97M-V": {"set_by": "the saddle", "ΔH_kJ_per_mol": 123, "log10_of_the_prefactor_of_exp(−ΔH/RT)_per_s": 12.6}}}, "species": [{"species": "BiH2Ph", "name": "dihydrido(phenyl)bismuth", "formula": "C6H7Bi", "spin": "singlet", "starts_relaxed": {"by the learned potential": 24, "by DFT, until clearly higher": 1}, "in_PBE0-D3(BJ)": {"bonds_to_the_centre": [{"ligand": "H", "count": 2, "distances_Å": {"Bi–H": 1.788}, "bond_order": 0.98, "relaxed_force_constant_N_per_m": 196, "ligand's_intrinsic_charge_e": -0.11}, {"ligand": "Ph", "count": 1, "distances_Å": {"Bi–C": 2.238}, "bond_order": 0.93, "relaxed_force_constant_N_per_m": 194, "ligand's_intrinsic_charge_e": -0.22}], "angles_degrees": {"C–Bi–H": [93, 94], "H–Bi–H": [90]}, "centre's_charge_e": {"intrinsic": 0.44, "Bader": 0.9}, "dipole_moment_D": 0.79, "highest_filled_level_eV": -7.12, "orbital_gap_eV": 6.46, "zero_point_energy_kJ_per_mol": 270.0, "entropy_at_298_K_J_per_mol_K": 376, "strongest_harmonic_infrared_bands_[cm⁻¹,km/mol]": [[585, 73], [720, 37], [753, 27], [1808, 235], [1823, 211]], "atoms_Å": "Bi 0.000 0.000 0.000; H -0.711 0.759 1.454; H 1.349 1.177 0.043; C 1.619 -2.639 0.556; C 2.308 -3.617 1.262; C 2.486 -3.488 2.630; C 1.972 -2.382 3.291; C 1.286 -1.403 2.585; C 1.107 -1.523 1.210; H 1.484 -2.760 -0.514; H 2.706 -4.480 0.740; H 3.022 -4.251 3.183; H 2.106 -2.278 4.361; H 0.893 -0.543 3.113"}}, {"species": "BiH", "name": "bismuth monohydride", "formula": "HBi", "spin": "triplet", "⟨S²⟩_in_ωB97M-V": 2.005, "spins_tried": ["singlet", "triplet"], "starts_relaxed": {"by the learned potential": 18, "by DFT, until clearly higher": 2}, "in_PBE0-D3(BJ)": {"bonds_to_the_centre": [{"ligand": "H", "count": 1, "distances_Å": {"Bi–H": 1.792}, "bond_order": 0.99, "relaxed_force_constant_N_per_m": 194, "ligand's_intrinsic_charge_e": -0.09}], "centre's_charge_e": {"intrinsic": 0.09, "Bader": 0.29}, "centre's_intrinsic_spin_population": 2.06, "dipole_moment_D": 0.66, "highest_filled_level_eV": -6.15, "orbital_gap_eV": 3.42, "zero_point_energy_kJ_per_mol": 10.8, "entropy_at_298_K_J_per_mol_K": 214, "strongest_harmonic_infrared_bands_[cm⁻¹,km/mol]": [[1811, 232]], "atoms_Å": "Bi 0.000 0.000 0.000; H -0.210 0.771 1.604"}}, {"species": "C6H6", "name": "benzene", "formula": "C6H6", "smiles": "c1ccccc1", "spin": "singlet"}], "run_times": ["search over shapes, conformers and spins, with the learned potential OrbMol-v2, 3 runs (2 to 14 atoms): 14 to 72 s each on 4 vCPUs (AMD EPYC).", "PBE0-D3(BJ) relaxations and vibrations, in the DFT code (14 atoms): 202 s on 8 vCPUs (AMD EPYC).", "single points in four functionals, with PBE0's charges and bond orders, in the DFT code, 2 runs (14 atoms): 131 to 150 s each on 8 vCPUs (AMD EPYC).", "PBE0-D3(BJ) relaxations and vibrations, in the DFT code, 2 runs (2 to 12 atoms): 37 to 52 s each on 4 vCPUs (AMD EPYC).", "single points in four functionals, with PBE0's charges and bond orders, in the DFT code, 2 runs (2 to 12 atoms): 19 to 59 s each on 4 vCPUs (AMD EPYC).", "PBE0 single points without and with spin–orbit coupling, in the DFT code, 4 runs (2 to 14 atoms): 5 to 16 s each on 4 vCPUs (AMD EPYC).", "CCSD(T) in a triple-zeta basis, and MP2 in a quadruple-zeta one, in the DFT code, 3 runs (12 to 14 atoms): 21 to 174 s each on 16 vCPUs (AMD EPYC).", "CCSD(T) in a triple-zeta basis, and MP2 in a quadruple-zeta one, in the DFT code (2 atoms): 8 s on 4 vCPUs (AMD EPYC).", "search for the saddle point, with the learned potential OrbMol-v2 (14 atoms): 94 s on 4 vCPUs (AMD EPYC).", "PBE0-D3(BJ) saddle search and vibrations, in the DFT code (14 atoms): 147 s on 8 vCPUs (AMD EPYC)."]}